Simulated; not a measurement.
{"series": "recombinative desorption, as the crystal changes (reaction: Br* + H* → HBr(g); face: (001)-2×1; cover of the other sites: H; site: neighbouring atoms of two dimers in one row)", "what_changes": "the crystal", "about": "These values are gathered from the members' own records, and the series may have further members that aren't given here. A pair of members is compared in the methods that have both. The methods disagree on it if two put it in opposite orders, each by more than any stated margin, and it's otherwise too close to tell if one is within that margin. Signs are counted likewise. A percentage is null where the mean size is within the margin. Agreement between methods doesn't show that they're right.", "quantities": [{"quantity": "the largest rise on the whole way from the reactants to the products, any desorption included, in eV", "methods_and_checks": [{"for": ["Ge, at neighbouring atoms of two dimers in one row (Ge–Br and Ge–H)"], "about": "Plane-wave PAW DFT on slabs in the DFT code, with no zero-point terms. A learned potential proposed the structures, r²SCAN+rVV10 converged them, and any other method is a single point on those. This sort of step missed our check against measurements. Against 6 measured barriers to the desorption of H₂ from Si, Ge and diamond, and of HCl and HBr from Ge, with zero-point terms added and the lowest of our mechanisms for each, r²SCAN+rVV10 was off by 0.33 eV on average (15% of their mean size), and too high in 4. On the same structures the error was 0.34 eV (15%) in HSE06-D3(BJ), 0.43 eV (19%) in rev-vdW-DF2, 0.49 eV (21%) in RPBE. Of 8 differences over 0.3 eV between those cases, r²SCAN+rVV10 had the right sign in 8, and was off by 0.63 eV (39%) on average. Most of the references rest on desorption peaks with an assumed prefactor, and are uncertain by about 15%. The largest misses, on diamond, are each for one mechanism. RPBE has no dispersion term, so can put a state that dispersion binds, as it does a large adsorbed molecule, far too high. The methods' agreement is therefore also counted without it. A value “on a cluster” is a hybrid's on the slab, corrected to the named method on a cluster that is cut from it, and so isn't independent of that hybrid's."}, {"for": ["Si, at neighbouring atoms of two dimers in one row (Si–Br and Si–H)"], "about": "Plane-wave PAW DFT on slabs in the DFT code, with no zero-point terms. A learned potential proposed the structures, r²SCAN+rVV10 converged them, and any other method is a single point on those. This sort of step missed our check against measurements. Against 6 measured barriers to the desorption of H₂ from Si, Ge and diamond, and of HCl and HBr from Ge, with zero-point terms added and the lowest of our mechanisms for each, r²SCAN+rVV10 was off by 0.33 eV on average (15% of their mean size), and too high in 4. On the same structures the error was 0.34 eV (15%) in HSE06-D3(BJ), 0.43 eV (19%) in rev-vdW-DF2, 0.49 eV (21%) in RPBE. Of 8 differences over 0.3 eV between those cases, r²SCAN+rVV10 had the right sign in 8, and was off by 0.63 eV (39%) on average. Most of the references rest on desorption peaks with an assumed prefactor, and are uncertain by about 15%. The largest misses, on diamond, are each for one mechanism. RPBE has no dispersion term, so can put a state that dispersion binds, as it does a large adsorbed molecule, far too high. The methods' agreement is therefore also counted without it."}], "members": [{"member": "Ge, at neighbouring atoms of two dimers in one row (Ge–Br and Ge–H)", "note": "No saddle was found.", "r²SCAN+rVV10": 2.55, "HSE06-D3(BJ)": 2.58, "rev-vdW-DF2": 2.1, "RPBE": 1.81, "ωB97M-V on a cluster": 2.65}, {"member": "Si, at neighbouring atoms of two dimers in one row (Si–Br and Si–H)", "r²SCAN+rVV10": 3.23, "HSE06-D3(BJ)": 3.27, "rev-vdW-DF2": 3.17, "RPBE": 2.79}], "agreement": {"margin": 0.03, "all methods but RPBE and ωB97M-V on a cluster": {"on_each_member's_sign": {"agree": 2, "disagree": 0}, "on_each_pair's_order": {"agree": 1, "disagree": 0}}, "all methods": {"on_each_member's_sign": {"agree": 2, "disagree": 0}, "on_each_pair's_order": {"agree": 1, "disagree": 0}}, "HSE06-D3(BJ) against r²SCAN+rVV10": {"on_each_member's_sign": {"agree": 2, "disagree": 0}, "on_each_pair's_order": {"agree": 1, "disagree": 0}, "mean_difference": 0.035, "mean_absolute_difference_as_percent_of_the_mean_size": 1.2, "mean_absolute_difference_in_changes_between_members_as_percent_of_their_mean_size": 1.5}, "rev-vdW-DF2 against r²SCAN+rVV10": {"on_each_member's_sign": {"agree": 2, "disagree": 0}, "on_each_pair's_order": {"agree": 1, "disagree": 0}, "mean_difference": -0.255, "mean_absolute_difference_as_percent_of_the_mean_size": 8.8, "mean_absolute_difference_in_changes_between_members_as_percent_of_their_mean_size": 57.4}, "RPBE against r²SCAN+rVV10": {"on_each_member's_sign": {"agree": 2, "disagree": 0}, "on_each_pair's_order": {"agree": 1, "disagree": 0}, "mean_difference": -0.59, "mean_absolute_difference_as_percent_of_the_mean_size": 20.4, "mean_absolute_difference_in_changes_between_members_as_percent_of_their_mean_size": 44.1}}}, {"quantity": "the reaction energy, in eV", "methods_and_checks": [{"for": ["Ge, at neighbouring atoms of two dimers in one row (Ge–Br and Ge–H)"], "about": "Plane-wave PAW DFT on slabs in the DFT code, with no zero-point terms. A learned potential proposed the structures, r²SCAN+rVV10 converged them, and any other method is a single point on those. This sort of step missed our check against measurements. Against 6 measured barriers to the desorption of H₂ from Si, Ge and diamond, and of HCl and HBr from Ge, with zero-point terms added and the lowest of our mechanisms for each, r²SCAN+rVV10 was off by 0.33 eV on average (15% of their mean size), and too high in 4. On the same structures the error was 0.34 eV (15%) in HSE06-D3(BJ), 0.43 eV (19%) in rev-vdW-DF2, 0.49 eV (21%) in RPBE. Of 8 differences over 0.3 eV between those cases, r²SCAN+rVV10 had the right sign in 8, and was off by 0.63 eV (39%) on average. Most of the references rest on desorption peaks with an assumed prefactor, and are uncertain by about 15%. The largest misses, on diamond, are each for one mechanism. RPBE has no dispersion term, so can put a state that dispersion binds, as it does a large adsorbed molecule, far too high. The methods' agreement is therefore also counted without it. A value “on a cluster” is a hybrid's on the slab, corrected to the named method on a cluster that is cut from it, and so isn't independent of that hybrid's."}, {"for": ["Si, at neighbouring atoms of two dimers in one row (Si–Br and Si–H)"], "about": "Plane-wave PAW DFT on slabs in the DFT code, with no zero-point terms. A learned potential proposed the structures, r²SCAN+rVV10 converged them, and any other method is a single point on those. This sort of step missed our check against measurements. Against 6 measured barriers to the desorption of H₂ from Si, Ge and diamond, and of HCl and HBr from Ge, with zero-point terms added and the lowest of our mechanisms for each, r²SCAN+rVV10 was off by 0.33 eV on average (15% of their mean size), and too high in 4. On the same structures the error was 0.34 eV (15%) in HSE06-D3(BJ), 0.43 eV (19%) in rev-vdW-DF2, 0.49 eV (21%) in RPBE. Of 8 differences over 0.3 eV between those cases, r²SCAN+rVV10 had the right sign in 8, and was off by 0.63 eV (39%) on average. Most of the references rest on desorption peaks with an assumed prefactor, and are uncertain by about 15%. The largest misses, on diamond, are each for one mechanism. RPBE has no dispersion term, so can put a state that dispersion binds, as it does a large adsorbed molecule, far too high. The methods' agreement is therefore also counted without it."}], "members": [{"member": "Ge, at neighbouring atoms of two dimers in one row (Ge–Br and Ge–H)", "r²SCAN+rVV10": 2.55, "HSE06-D3(BJ)": 2.58, "rev-vdW-DF2": 2.1, "RPBE": 1.81, "ωB97M-V on a cluster": 2.65}, {"member": "Si, at neighbouring atoms of two dimers in one row (Si–Br and Si–H)", "r²SCAN+rVV10": 3.23, "HSE06-D3(BJ)": 3.27, "rev-vdW-DF2": 3.17, "RPBE": 2.79}], "agreement": {"margin": 0.03, "all methods but RPBE and ωB97M-V on a cluster": {"on_each_member's_sign": {"agree": 2, "disagree": 0}, "on_each_pair's_order": {"agree": 1, "disagree": 0}}, "all methods": {"on_each_member's_sign": {"agree": 2, "disagree": 0}, "on_each_pair's_order": {"agree": 1, "disagree": 0}}, "HSE06-D3(BJ) against r²SCAN+rVV10": {"on_each_member's_sign": {"agree": 2, "disagree": 0}, "on_each_pair's_order": {"agree": 1, "disagree": 0}, "mean_difference": 0.035, "mean_absolute_difference_as_percent_of_the_mean_size": 1.2, "mean_absolute_difference_in_changes_between_members_as_percent_of_their_mean_size": 1.5}, "rev-vdW-DF2 against r²SCAN+rVV10": {"on_each_member's_sign": {"agree": 2, "disagree": 0}, "on_each_pair's_order": {"agree": 1, "disagree": 0}, "mean_difference": -0.255, "mean_absolute_difference_as_percent_of_the_mean_size": 8.8, "mean_absolute_difference_in_changes_between_members_as_percent_of_their_mean_size": 57.4}, "RPBE against r²SCAN+rVV10": {"on_each_member's_sign": {"agree": 2, "disagree": 0}, "on_each_pair's_order": {"agree": 1, "disagree": 0}, "mean_difference": -0.59, "mean_absolute_difference_as_percent_of_the_mean_size": 20.4, "mean_absolute_difference_in_changes_between_members_as_percent_of_their_mean_size": 44.1}}}]}